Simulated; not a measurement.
{"formula": "NaYCr2O8", "space_group": "I-4m2", "property": "spin–orbit splittings at the band edges", "method": {"name": "r²SCAN with spin–orbit coupling", "program": "dft", "known_error": "In our tests on 11 semiconductors with no atom heavier than tellurium, r²SCAN's split-off energies were typically 5% under the measured ones (in Carrier and Wei, arXiv:cond-mat/0403409), while its gaps are usually too narrow, and its spin splittings have had only one test against measurement (Sakano et al., arXiv:1205.3005)."}, "notes": ["The bands, and so the gap, were made self-consistent with spin–orbit coupling, with no atom moved.", "The remaining notes are on the crystal's structure and ground state.", "The gap in r²SCAN is typically 20 to 30% too narrow, by our tests."], "values": {"r²SCAN_gap_without_the_coupling_eV": 2.44, "r²SCAN_gap_with_the_coupling_eV": 2.44, "valence_top_at": "Γ", "conduction_bottom_at": "Γ", "valence_spin_splitting_meV": 0, "valence_spin_splitting_coefficient_α_eV_Å": "under 0.05", "conduction_spin_splitting_meV": 0, "conduction_spin_splitting_coefficient_α_eV_Å": "under 0.05"}, "structure": {"cell": {"a": 7.151, "c": 6.178}, "sites": [["Na", "2a", 0, 0, 0], ["Y", "2c", 0, 0.5, 0.25], ["Cr", "2b", 0, 0, 0.5], ["Cr", "2d", 0, 0.5, 0.75], ["O", "8i", 0.1859, 0, 0.655], ["O", "8i", 0.322, 0, 0.0827]], "relaxed_in": "r²SCAN", "starting_structure": "a calculated one from the Alexandria database"}, "ground_state": {"method": "r²SCAN", "program": "dft", "energy_above_hull_meV_per_atom": 0, "magnetic_order": "none"}, "notes_on_the_results": {"notes": ["Without the coupling, the valence edge at Γ has three levels within 139 meV. With it, the second pair of levels there lies 133 meV lower than the first, and the third 144 meV lower. The closest fit to one threefold level has a split-off energy of 16 meV. That doesn't count as a value, since unrelated levels can fit so small an energy by chance.", "Without the coupling, the conduction edge isn't a threefold level that lies clear of the other bands, so it gets no split-off energy.", "Spins at the valence edge: the band's two branches lie within 1 meV of each other. Near Γ they have no splitting that is linear in k, or one with a coefficient under 0.05 eV Å. The fit gives about 0.009, which is too small to be resolved here.", "Spins at the conduction edge: the band's two branches lie within 1 meV of each other. Near Γ they have no splitting that is linear in k, or one with a coefficient under 0.05 eV Å. The fit gives about 0.005, which is too small to be resolved here."]}, "run_times": {"this_property": ["r²SCAN+SOC single point with band energies (12 atoms, 4×4×4 k-mesh, with a search for the band edges over many further k-points): 13 s on 16 vCPUs (AMD EPYC)."]}}